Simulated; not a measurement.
{"material": "amorphous Fe₈₂B₁₀Co₈", "nominal_atomic_percent": {"B": 10.0, "Co": 8.0, "Fe": 82.0}, "how_its_cells_were_made": "The learned potential PET-OMat-S 1.0 cooled 4 melts of about 100 atoms (starting temperature 2500 to 3000 K) at 69 to 83 K/ps, with its pressure corrected to DFT's, to 45% of their starting temperature, and then to 300 K in a few ps. VASP, in r²SCAN at one k-point, with collinear spin from a ferromagnetic start, then relaxed each glass's atoms and volume at 0 K. So fast a quench leaves more disorder than a real glass has, and the composition may really crystallise or unmix.", "cell": "Number 3 of 3. One cell's values scatter about the glass's.", "atoms_in_the_cell": {"B": 10, "Co": 8, "Fe": 82}, "structure": {"method": "A learned potential's quench, relaxed in r²SCAN by VASP.", "cubic_cell_side_angstrom": 10.423, "positions_angstrom": {"B": [[6.23, 8.77, 9.7], [5.14, 6.54, 4.93], [8.9, 4.53, 8.07], [4.97, 3.73, 0.58], [2.66, 8.08, 7.49], [1.92, 0.39, 6.3], [7.08, 2.58, 5.45], [8.81, 7.94, 2.32], [6.34, 4.01, 10.01], [10.3, 7.05, 2.63]], "Co": [[1.28, 0.03, 1.68], [6.91, 7.25, 5.62], [0.19, 1.33, 6.43], [7.89, 7.31, 0.05], [2.9, 10.06, 7.94], [1.63, 6.72, 1.34], [10.16, 5.8, 0.51], [8.78, 10.29, 7.02]], "Fe": [[0.0, 9.65, 5.13], [7.38, 8.37, 8.15], [1.48, 4.94, 5.41], [4.0, 4.16, 2.33], [10.39, 4.96, 3.31], [9.74, 6.56, 8.7], [3.96, 8.56, 9.4], [5.83, 6.63, 9.19], [4.08, 2.07, 8.04], [3.18, 6.72, 5.72], [9.12, 7.93, 6.48], [4.83, 8.14, 7.02], [6.87, 3.51, 1.55], [1.19, 6.53, 7.21], [5.95, 5.66, 1.07], [5.05, 8.71, 4.64], [8.69, 6.74, 4.16], [7.47, 0.19, 9.31], [8.59, 1.16, 4.89], [6.95, 4.71, 5.52], [2.89, 8.69, 1.1], [3.9, 2.06, 4.05], [8.66, 2.9, 6.76], [5.2, 5.56, 6.85], [10.42, 3.06, 4.99], [1.7, 5.04, 9.38], [7.81, 9.32, 4.11], [7.65, 1.24, 2.3], [10.41, 2.02, 2.73], [9.46, 5.37, 6.02], [2.2, 5.94, 3.37], [6.79, 7.56, 2.72], [9.71, 10.0, 2.86], [1.64, 0.82, 4.2], [9.8, 1.25, 8.63], [6.67, 9.68, 6.25], [5.0, 1.8, 1.83], [5.63, 2.04, 9.83], [5.26, 10.3, 8.36], [6.07, 0.86, 4.47], [5.49, 10.3, 0.39], [2.96, 4.4, 7.24], [7.98, 2.57, 9.72], [1.43, 4.16, 1.4], [8.36, 3.68, 3.77], [7.57, 6.09, 7.62], [6.24, 5.41, 3.41], [4.24, 7.09, 2.95], [0.52, 3.85, 7.35], [9.46, 9.11, 9.13], [5.8, 9.76, 2.59], [5.06, 2.96, 6.08], [2.59, 1.89, 2.01], [4.03, 4.65, 4.72], [3.14, 3.11, 10.34], [4.59, 4.39, 8.99], [6.01, 3.11, 3.74], [0.95, 2.0, 0.22], [6.71, 3.82, 7.96], [8.04, 5.03, 9.96], [3.48, 6.44, 8.33], [1.14, 10.06, 9.76], [5.35, 7.94, 0.89], [8.31, 5.69, 1.98], [6.69, 1.46, 7.25], [3.56, 10.16, 3.16], [9.42, 0.67, 0.59], [1.52, 8.59, 3.16], [3.61, 6.0, 0.42], [7.77, 9.38, 1.11], [0.75, 9.16, 7.36], [9.28, 3.5, 1.34], [10.12, 3.7, 9.53], [3.3, 0.64, 10.29], [4.17, 0.42, 5.99], [1.96, 3.43, 3.67], [2.54, 8.99, 5.48], [10.34, 8.44, 0.92], [1.55, 7.65, 9.45], [1.74, 1.83, 8.29], [0.58, 7.24, 4.89], [2.42, 2.51, 5.94]]}}, "density": {"method": "The volume that VASP's r²SCAN gave after the learned potential's quench.", "known_error": "Against 31 measured amorphous metals it was 3% high on average, and its root-mean-square error in a change was 9%.", "g_per_cm3": 7.57}}